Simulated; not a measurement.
{"material": "A free film of polar orthorhombic (Pca2₁) ZrO2 with (100) faces, 6 layers of cations thick, at its crystal's own lattice, with 3 × (H2O taken up) on each face of the cell", "series": ["A free film of polar orthorhombic (Pca2₁) ZrO2 with (100) faces, 6 layers of cations thick, at its crystal's own lattice, with both faces ended alike. What changes is the ending.", "A free film of a compound in the phase polar orthorhombic (Pca2₁) with (100) faces, 6 layers of cations thick, at its crystal's own lattice, with 3 × (H2O taken up) on each face of the cell. What changes is the compound.", "A free film of ZrO2 with faces that come from the fluorite cube's {100}, 6 layers of cations thick, at its crystal's own lattice, with 3 × (H2O taken up) on each face of the cell. What changes is the phase and its face.", "A free film of polar orthorhombic (Pca2₁) ZrO2 with (100) faces, 6 layers of cations thick, at its crystal's own lattice, with n × (H2O taken up) on each face of the cell. What changes is the number n."], "method": "Plane-wave PAW DFT in VASP 6.6.1, with static nuclei and a 600 eV cutoff, on a neutral periodic film of Zr12O30H12 with 14 Å of vacuum and a dipole correction. It was cut from the crystal's r²SCAN+rVV10 structure (indexed on a cell of 5.273, 5.062 and 5.085 Å at 90.0°, 90.0° and 90.0°), with a face of 5.062 × 5.085 Å at 90.0°. Energies are on a 2×2 k-mesh that is shifted off Γ. Levels are on a 2×2 one with Γ, which can miss a band's edge, and so are HSE06's energies, as differences from r²SCAN+rVV10's. One-shot HSE06 is HSE06's energy and levels on r²SCAN+rVV10's orbitals, without self-consistency. There is no vibrational energy, substrate or electrode. The learned potential PET-MAD, with an electrostatic term of ours, relaxed 675 arrangements of a face on 1 cut of the crystal, with the inside held, and then 48 whole films. It also relaxed 3 starts made from the forms that like films take at another thickness or strain, in a smaller cell or in a like compound. With steps from PET-MAD, r²SCAN+rVV10 relaxed 4 structures, and this is the lowest that keeps the phase. The others ended +0.04, +0.06 and +0.08 eV from it. No larger cell was searched, and no other phase unless this film or a like one fell into it. Every atom was free, with no symmetry. The other functionals' values are single points on that structure and on its crystal's. By our own marks, a film keeps its phase if at most a twentieth of its middle layers' bonds break, as few are new, and as vectors they lie within 0.35 Å of the crystal's on average. A bond that moves by over 1.2 Å counts as broken.", "known_errors": ["r²SCAN+rVV10's adsorption energies of water, with no vibrations, against 10 heats measured on oxides' powders: 39% off on average (our mark is 25%), and 10 are too large in size; the changes between them are 59% off (mark 50%), and 26 of 33 go the right way. This missed our marks.", "r²SCAN+rVV10's adsorption energies of water and ammonia, with no vibrations, against 6 from thermal desorption off single faces of TiO2 and MgO: 24% off on average (our mark is 25%), and 5 are too large in size; the changes between them are 40% off (mark 50%), and 6 of 6 go the right way. This met our marks.", "r²SCAN+rVV10's surface energies with water, against 7 measured on powders: 62% off on average (our mark is 25%), and 0 are too large in size; the changes between them are 92% off (mark 50%), and 13 of 17 go the right way. This missed our marks.", "The crystals' ionisation energies in HSE06, one-shot or self-consistent, against 9 from photoemission on oxides and GaN: 7% off on average (our mark is 10%), and 3 are too large in size; the changes between them are 71% off (mark 50%), and 24 of 27 go the right way. This missed our marks.", "A search with twice the effort, from another seed, found a lower form, by over 0.02 J/m², in 3 of 34 films with an ending or moved ions that keep their phase. The largest gain was 0.09 J/m², or 8% of their mean surface energy.", "The records give the forms so found, but a film with no such start may have missed as much.", "With hydrogen on the faces, the levels depend on which of several nearly tied arrangements is lowest. In 33 of our first 94 watered films with several forms, those within 0.1 eV of each other differed by over 0.5 eV in the vacuum's step, and by up to 1.9 eV, or 30% of an ionisation energy.", "In PBEsol, Quantum ESPRESSO's energies for each area differ from VASP's by 1.1% on average, in 82 of our bare films.", "On average over the 319 of our bare ZrO2 films that had both, one-shot HSE06 differs from self-consistent HSE06 by 0.2% in the energy for each area, +0.05 eV (+0.6%) in the ionisation energy and +0.12 eV (+2.4%) in the gap."], "doubts": ["Some of these results are doubtful; see the notes after them."], "thickness_at_the_crystal's_density_nm": 1.58, "r²SCAN+rVV10_phase": "Of the 42 bonds that its middle has as cut, it has broken 0, and it has made 0 new. As vectors they lie 0.01 Å from the crystal's. The coordination there is 6.8. So it keeps its phase.", "energies": {"about": "The film's energy over that of its crystal and the gases, for the area of its two faces, so it's their mean. The cell takes up 6 H2O, as free molecules at 0 K.", "surface_energy_J_per_m2": {"r²SCAN+rVV10": -0.541, "r²SCAN": -0.505, "PBEsol": -0.548, "LDA": -1.037, "one-shot HSE06": -0.297, "HSE06": -0.305}, "the_compound's_usual_phase": "monoclinic (P2₁/c)", "the_film's_energy_over_that_phase's_crystal_and_the_gases_meV_per_cation": {"r²SCAN+rVV10": -110.1, "r²SCAN": -85.2, "PBEsol": -94.6, "LDA": -237.7, "one-shot HSE06": -17.2, "HSE06": -19.0}, "its_own_crystal's_part_of_that_meV_per_cation": {"r²SCAN+rVV10": 34.8, "r²SCAN": 50.0, "PBEsol": 52.3, "LDA": 40.1, "one-shot HSE06": 62.4, "HSE06": 62.7}, "coverage": "11.66 × (H2O taken up) per nm²", "energy_of_the_change_from_the_bare_film_eV": {"for": "each (H2O taken up)", "r²SCAN+rVV10": -1.235, "r²SCAN": -1.076, "PBEsol": -1.074, "LDA": -1.486, "one-shot HSE06": -0.894, "HSE06": -0.899, "methods_agree_on_the_sign": "yes"}}, "r²SCAN+rVV10_stress": {"about": "The film's stress beyond its crystal's, as the mean of its two faces. It's positive where a face would shrink, and x is along the cell's first axis.", "surface_stress_N_per_m": {"xx": 0.01, "yy": -1.68, "xy": 0.42}}, "r²SCAN+rVV10_polarisation": {"cations'_mean_shift_against_the_anions_along_x_y_and_the_normal_A": {"in_the_crystal": [0.0, -0.289, 0.0], "in_the_film's_middle": [-0.001, -0.293, 0.0]}, "about_that_shift": "The film's is the crystal's, plus the mean change in each middle cation's offset from the centre of the 8 anions that are its nearest in the unstrained crystal.", "that_shift_in_the_middle_along_the_crystal's_as_percent_of_it": 101}, "levels_eV": {"the_top's_vacuum_over_the_bottom's": {"r²SCAN+rVV10": -0.04, "r²SCAN": -0.04, "PBEsol": -0.04, "LDA": -0.04, "HSE06": -0.04}, "about_the_edges": "Against the vacuum beside each face. The film's own edges are its last filled and first empty levels, wherever in the film they lie. The crystal's edges are those of the bulk, placed by the mean potential at the middle layers' cations, so they leave out surface states and confinement.", "the_film's_own_edges": {"r²SCAN+rVV10": {"top": {"ionisation_energy": 6.66, "electron_affinity": 2.1}, "bottom": {"ionisation_energy": 6.7, "electron_affinity": 2.14}, "gap": 4.56}, "one-shot HSE06": {"top": {"ionisation_energy": 7.41, "electron_affinity": 1.63}, "bottom": {"ionisation_energy": 7.45, "electron_affinity": 1.67}, "gap": 5.78}, "HSE06": {"top": {"ionisation_energy": 7.43, "electron_affinity": 1.74}, "bottom": {"ionisation_energy": 7.47, "electron_affinity": 1.78}, "gap": 5.69}}, "the_crystal's_edges": {"r²SCAN+rVV10": {"top": {"ionisation_energy": 6.52, "electron_affinity": 2.14}, "bottom": {"ionisation_energy": 6.57, "electron_affinity": 2.19}, "gap": 4.38}, "one-shot HSE06": {"top": {"ionisation_energy": 7.27, "electron_affinity": 1.66}, "bottom": {"ionisation_energy": 7.31, "electron_affinity": 1.7}, "gap": 5.61}, "HSE06": {"top": {"ionisation_energy": 7.3, "electron_affinity": 1.8}, "bottom": {"ionisation_energy": 7.35, "electron_affinity": 1.84}, "gap": 5.51}}, "change_in_the_crystal's_ionisation_energy_from_the_bare_film_as_the_faces'_mean": {"r²SCAN+rVV10": -1.23, "one-shot HSE06": -1.24, "HSE06": -1.21, "methods_agree_on_the_sign": "yes"}}, "r²SCAN+rVV10_structure": {"about": "Coordinations are Hoppe's effective ones, with their weighted bond lengths. An anion's charge is Bader's, with its hydrogens'. A face's anions are those down to 1.2 Å under its outer layer of cations.", "space_group_within_0.05_A": "Pc", "its_cut_leaves_two_like_faces": true, "the_crystal": {"coordination": 6.8, "bond_A": 2.148, "bader_charge_e": 2.68, "anions": ["4 O on 3 cations at 2.12 Å, -1.33 e", "4 O on 4 cations at 2.19 Å, -1.35 e"]}, "layers_of_cations_from_the_top": {"coordination": [6.8, 6.8, 6.8, 6.8, 6.8, 6.8], "bond_A": [2.149, 2.149, 2.149, 2.149, 2.149, 2.148], "bader_charge_e": [2.7, 2.68, 2.68, 2.68, 2.68, 2.7]}, "spacings_between_them_A": [2.64, 2.636, 2.636, 2.635, 2.639], "their_changes_from_the_crystal's_percent": [0.1, 0.0, 0.0, 0.0, 0.1], "each_face's_anions_and_any_foreign_ones_inside": {"top": ["1 O on 3 cations at 2.14 Å, -1.34 e", "1 OH on 1 cation at 2.13 Å, -0.68 e", "3 OH on 2 cations at 2.16 Å, -0.68 e", "1 OH2 on 0 cations, -0.02 e"], "bottom": ["1 O on 3 cations at 2.14 Å, -1.34 e", "1 OH on 1 cation at 2.13 Å, -0.68 e", "3 OH on 2 cations at 2.16 Å, -0.68 e", "1 OH2 on 0 cations, -0.02 e"]}, "cell_A": [[5.062, 0.0, 0.0], [0.0, 5.085, 0.0], [0.0, 0.0, 34.3]], "fractional_positions": {"H": "0.8957 0.7226 0.7956; 0.0622 0.9492 0.7762; 0.1391 0.3452 0.7720; 0.4662 0.8795 0.7482; 0.7342 0.3620 0.7387; 0.0894 0.6677 0.7379; 0.0884 0.1667 0.2613; 0.7343 0.8611 0.2606; 0.4653 0.3789 0.2512; 0.1378 0.8439 0.2271; 0.0585 0.4474 0.2231; 0.8883 0.2207 0.2044", "O": "0.0702 0.7611 0.7860; 0.0818 0.2147 0.7534; 0.6013 0.4829 0.7284; 0.5344 0.9842 0.7271; 0.1028 0.6462 0.7093; 0.9369 0.1247 0.6732; 0.4578 0.4981 0.6548; 0.4737 0.0006 0.6507; 0.9331 0.6171 0.6347; 0.0794 0.1138 0.5949; 0.5493 0.4997 0.5788; 0.5466 0.9998 0.5738; 0.0810 0.6130 0.5582; 0.9379 0.1125 0.5178; 0.4704 0.4995 0.5022; 0.4703 0.9995 0.4970; 0.9379 0.6125 0.4814; 0.0811 0.1129 0.4410; 0.5466 0.4995 0.4254; 0.5494 0.9995 0.4204; 0.0795 0.6136 0.4043; 0.9332 0.1167 0.3645; 0.4737 0.5002 0.3486; 0.4578 0.9977 0.3445; 0.9369 0.6242 0.3260; 0.1029 0.1456 0.2899; 0.5345 0.4836 0.2722; 0.6014 0.9824 0.2708; 0.0817 0.7135 0.2459; 0.0645 0.2593 0.2133", "Zr": "0.2770 0.2550 0.6987; 0.7327 0.7486 0.6849; 0.7416 0.2500 0.6199; 0.2765 0.7492 0.6099; 0.2762 0.2489 0.5428; 0.7416 0.7486 0.5332; 0.7417 0.2485 0.4660; 0.2763 0.7488 0.4564; 0.2765 0.2489 0.3894; 0.7415 0.7496 0.3793; 0.7329 0.2481 0.3143; 0.2769 0.7545 0.3005"}}, "notes_on_the_results": {"doubts": ["The bare film that its change counts from is only metastable, 0.03 J/m² over one that has left the phase, in r²SCAN+rVV10.", "Some of its molecules are on no cation, and can turn at little cost, so its levels and the vacuum's step are those of just one of many nearly tied arrangements."]}, "run_times": ["a crystal's r²SCAN+rVV10 relaxation in VASP, with steps from PET-MAD, 2 runs (12 atoms): 274 to 1,361 s each on 16 vCPUs (AMD EPYC).", "a search of the faces with the learned potential PET-MAD, 5 runs (36 to 54 atoms): 157 to 402 s each on 16 vCPUs (AMD EPYC, Intel Xeon).", "a film's r²SCAN+rVV10 relaxation in VASP, with steps from PET-MAD, 6 runs (36 to 54 atoms): 494 to 1,897 s each on 16 vCPUs (AMD EPYC).", "relaxations with the learned potential PET-MAD, 4 runs (36 to 54 atoms): 32 to 49 s each on 8 vCPUs (AMD EPYC, Intel Xeon).", "a film's single points in VASP, in r²SCAN+rVV10, r²SCAN, PBEsol and the LDA, with Bader's charges by critic2, 2 runs (36 to 54 atoms): 513 to 647 s each on 16 vCPUs (Intel Xeon).", "a film's one-shot HSE06 single point in VASP, after one in r²SCAN+rVV10, 2 runs (36 to 54 atoms): 331 to 633 s each on 16 vCPUs (AMD EPYC).", "a film's HSE06 single point in VASP, after one in r²SCAN+rVV10, 2 runs (36 to 54 atoms): 2,186 to 2,900 s each on 32 vCPUs (AMD EPYC, Intel Xeon).", "a crystal's single points in VASP, in r²SCAN+rVV10, r²SCAN, PBEsol and the LDA, with Bader's charges by critic2 (12 atoms): 202 s on 8 vCPUs (AMD EPYC).", "a crystal's one-shot HSE06 single point in VASP, after one in r²SCAN+rVV10, 3 runs (12 atoms): 118 to 197 s each on 8 vCPUs (AMD EPYC).", "a crystal's HSE06 single point in VASP, after one in r²SCAN+rVV10 (12 atoms): 620 s on 16 vCPUs (AMD EPYC).", "a crystal's single points in VASP, in r²SCAN+rVV10, r²SCAN, PBEsol and the LDA, with Bader's charges by critic2, 2 runs (12 atoms): 179 to 240 s each on 16 vCPUs (AMD EPYC).", "a crystal's HSE06 single point in VASP, after one in r²SCAN+rVV10, 2 runs (12 atoms): 1,148 to 1,197 s each on 32 vCPUs (AMD EPYC).", "a molecule's r²SCAN+rVV10 relaxation in VASP, and its single points in the other functionals (3 atoms): 457 s on 16 vCPUs (AMD EPYC)."]}